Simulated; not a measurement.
{"series": "Core levels after a step on bare Al(111): MCl₅ dissociates at its bond to Cl", "what_changes": "the central atom M", "about": "These values are gathered from the members' own records, and the series may have further members that aren't given here. A pair of members is compared in the methods that have both. The methods disagree on it if two put it in opposite orders, each by more than any stated margin, and it's otherwise too close to tell if one is within that margin. Signs are counted likewise. A percentage is null where the mean size is within the margin. Agreement between methods doesn't show that they're right.", "quantities": [{"quantity": "Cl 2p3/2 binding energy from the Fermi level, in eV", "methods_and_checks": ["Plane-wave PAW DFT in VASP 6.6.1, as the difference of total energies with and without a core hole, corrected on a surface for the hole's periodic images. Each functional takes the same structure, which r²SCAN+rVV10 in our DFT code relaxed, mostly from a learned potential's proposal. Each element's binding energies are tied to one measured line, so the functionals' agreement on their size shows little, and it's their changes between members that test them. The runs have a frozen core, and on our test molecules r²SCAN's 2p shifts of Al, Si, P and S were on average 6 to 7% larger than all-electron PySCF's, by up to 0.6 eV, and some metals' were off by as large a share or more. A small shift whose initial- and final-state parts nearly cancel can be off by a larger one. A member with unlike atoms of an element gives the sort that its note names. Unless the quantity names an element, that atom can be of another element from one member to the next, as the one that binds comes first. Outside metals each face has its own zero, its vacuum level, so a change of binding energy between faces includes that of their potentials, and spectra wouldn't show it as it stands. Members can differ in their site and coverage, and their own records have the known errors."], "members": [{"member": "Mo", "note": "2p3/2 of Cl, bonded to Al of the surface; its sort is unchecked against measurements", "r²SCAN": 197.98, "RPBE": 198.03, "PBEsol": 198.09}, {"member": "Ta", "note": "2p3/2 of Cl, bonded to Al of the surface; its sort is unchecked against measurements", "r²SCAN": 198.03, "RPBE": 198.08, "PBEsol": 198.13}, {"member": "W", "note": "2p3/2 of Cl, bonded to Al of the surface; its sort is unchecked against measurements", "r²SCAN": 197.99, "RPBE": 198.05, "PBEsol": 198.11}], "agreement": {"margin": 0.1, "all methods": {"on_each_member's_sign": {"agree": 3, "disagree": 0}, "on_each_pair's_order": {"agree": 0, "disagree": 0, "too_close_to_tell": 3}}, "RPBE against r²SCAN": {"on_each_member's_sign": {"agree": 3, "disagree": 0}, "on_each_pair's_order": {"agree": 0, "disagree": 0, "too_close_to_tell": 3}, "mean_difference": 0.0533, "mean_absolute_difference_as_percent_of_the_mean_size": 0.0, "mean_absolute_difference_in_changes_between_members_as_percent_of_their_mean_size": null}, "PBEsol against r²SCAN": {"on_each_member's_sign": {"agree": 3, "disagree": 0}, "on_each_pair's_order": {"agree": 0, "disagree": 0, "too_close_to_tell": 3}, "mean_difference": 0.11, "mean_absolute_difference_as_percent_of_the_mean_size": 0.1, "mean_absolute_difference_in_changes_between_members_as_percent_of_their_mean_size": null}}}, {"quantity": "shift from the substrate's own line, of a surface atom that the species has changed, in eV", "methods_and_checks": ["Plane-wave PAW DFT in VASP 6.6.1, as the difference of total energies with and without a core hole, corrected on a surface for the hole's periodic images. Each functional takes the same structure, which r²SCAN+rVV10 in our DFT code relaxed, mostly from a learned potential's proposal. Each element's binding energies are tied to one measured line, so the functionals' agreement on their size shows little, and it's their changes between members that test them. The runs have a frozen core, and on our test molecules r²SCAN's 2p shifts of Al, Si, P and S were on average 6 to 7% larger than all-electron PySCF's, by up to 0.6 eV, and some metals' were off by as large a share or more. A small shift whose initial- and final-state parts nearly cancel can be off by a larger one. A member with unlike atoms of an element gives the sort that its note names. Unless the quantity names an element, that atom can be of another element from one member to the next, as the one that binds comes first. Outside metals each face has its own zero, its vacuum level, so a change of binding energy between faces includes that of their potentials, and spectra wouldn't show it as it stands. Members can differ in their site and coverage, and their own records have the known errors."], "members": [{"member": "Mo", "note": "2p3/2 of surface Al bonded to 6 Al, and to Cl of the species; its sort is unchecked against measurements", "r²SCAN": 0.35, "RPBE": 0.37, "PBEsol": 0.36}, {"member": "Ta", "note": "2p3/2 of surface Al bonded to 6 Al, and to Cl of the species; its sort is unchecked against measurements", "r²SCAN": 0.39, "RPBE": 0.4, "PBEsol": 0.4}, {"member": "W", "note": "2p3/2 of surface Al bonded to 6 Al, and to Cl of the species; its sort is unchecked against measurements", "r²SCAN": 0.36, "RPBE": 0.38, "PBEsol": 0.38}], "agreement": {"margin": 0.1, "all methods": {"on_each_member's_sign": {"agree": 3, "disagree": 0}, "on_each_pair's_order": {"agree": 0, "disagree": 0, "too_close_to_tell": 3}}, "RPBE against r²SCAN": {"on_each_member's_sign": {"agree": 3, "disagree": 0}, "on_each_pair's_order": {"agree": 0, "disagree": 0, "too_close_to_tell": 3}, "mean_difference": 0.0167, "mean_absolute_difference_as_percent_of_the_mean_size": 4.5, "mean_absolute_difference_in_changes_between_members_as_percent_of_their_mean_size": null}, "PBEsol against r²SCAN": {"on_each_member's_sign": {"agree": 3, "disagree": 0}, "on_each_pair's_order": {"agree": 0, "disagree": 0, "too_close_to_tell": 3}, "mean_difference": 0.0133, "mean_absolute_difference_as_percent_of_the_mean_size": 3.6, "mean_absolute_difference_in_changes_between_members_as_percent_of_their_mean_size": null}}}]}